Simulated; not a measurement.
{"formula": "In2O3", "space_group": "Pnma", "property": "band gap under pressure", "method": {"name": "r²SCAN, from cells of slightly less and more volume with the shape and atoms relaxed, at 0 K", "program": "dft", "known_error": "In our tests of r²SCAN on nine mostly stiff crystals without moments, the gap's dE/d ln V was on average 1.0 eV from the measured one and its dE/dP 7 meV per GPa, though a soft crystal's error per GPa can be many times that."}, "notes": ["The remaining notes are on the crystal's structure and ground state.", "The gap of an oxide of Zn, Cd, In or tetravalent Sn in r²SCAN is often half the real one."], "caution": "Some of these results are doubtful; see the notes after them.", "values": {"gap_slope_with_pressure_meV_per_GPa": null, "gap_slope_with_log_volume_eV": null, "least_direct_gap_slope_with_log_volume_eV": -5.43, "hydrostatic_bulk_modulus_GPa": 87.1}, "measured": ["Measured on In2O3 (Ia-3): bulk modulus 184 GPa (powder, synchrotron XRD in diamond anvil cell at room temperature)."], "structure": {"cell": {"a": 5.733, "b": 3.162, "c": 13.083}, "sites": [["In", "4c", 0.2022, 0.25, 0.1863], ["In", "4c", 0.2607, 0.25, 0.9465], ["O", "4c", 0.0181, 0.25, 0.4078], ["O", "4c", 0.1505, 0.25, 0.7766], ["O", "4c", 0.3802, 0.25, 0.5669]], "relaxed_in": "r²SCAN", "starting_structure": "a calculated one from the Open Quantum Materials Database"}, "ground_state": {"method": "r²SCAN", "program": "dft", "energy_above_hull_meV_per_atom": 223, "band_gap_eV": 0.9, "magnetic_order": "none"}, "notes_on_the_results": {"notes": ["With 2% less and more volume (steps of 0.02 in ln V), and the shape and atoms relaxed, the pressure changes by +2.03 and −1.46 GPa, which is a bulk modulus of 87.1 GPa. Each 1% of volume changes a by 0.36%, b by 0.32% and c by 0.32%.", "The r²SCAN gap changes by +46 meV when squeezed and by −82 meV when stretched. Those make no single slope, as the top of the valence bands moves to another k-point when stretched. The squeezed side alone gives a dE/d ln V of −2.31 eV and the stretched side −4.10, and neither counts as a result.", "The least direct gap changes by +110 meV when squeezed and by −107 meV when stretched, so its dE/d ln V is −5.43 eV and its dE/dP is 62.4 meV per GPa.", "A small strain leads to a lower energy, so the structure may be unstable, and these results are for it with its symmetry kept.", "The remaining notes are on the crystal's structure and ground state.", "The crystal lies 223 meV per atom above another structure of this formula, a measured one (COD 2310009) in space group Ia-3."]}, "run_times": {"this_property": ["r²SCAN relaxation in a fixed cell, 8 runs (20 atoms, 160 k-points): from 13 s (2 steps) to 27 s (5 steps) on 16 vCPUs (AMD EPYC), summing to 2.7 min.", "r²SCAN single point with band energies, 3 runs (20 atoms, 100 k-points): from 9 s (bands at 45 k-points) to 12 s (bands at 33 k-points) on 16 vCPUs (AMD EPYC), summing to 30 s.", "Together these used 51 vCPU-minutes."]}}